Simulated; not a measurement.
{"material": "amorphous Zn₆₀Sn₃₂Al₈ oxide", "nominal_atomic_percent": {"Al": 3.39, "O": 57.63, "Sn": 13.56, "Zn": 25.42}, "how_its_cells_were_made": "The learned potential PET-MAD-S 1.6 cooled 6 melts of about 98 atoms (starting temperature 3100 to 3600 K) at 69 to 80 K/ps, with its pressure corrected to DFT's, to 45% of their starting temperature, and then to 300 K in a few ps. VASP, in r²SCAN+rVV10 without spin, then relaxed each glass's atoms and volume at 0 K. Springs kept the hot anions from pairing. So fast a quench leaves more disorder than a real glass has, and the composition may really crystallise or unmix.", "cell": "Number 2 of 6. One cell's values scatter about the glass's.", "atoms_in_the_cell": {"Al": 2, "O": 56, "Sn": 14, "Zn": 25}, "structure": {"method": "A learned potential's quench, last relaxed in r²SCAN+rVV10 by our DFT code.", "cubic_cell_side_angstrom": 10.673, "positions_angstrom": {"Al": [[7.84, 1.15, 4.53], [0.98, 2.67, 9.01]], "O": [[1.51, 4.29, 9.57], [3.38, 6.23, 10.05], [10.02, 9.43, 2.45], [6.33, 2.13, 0.91], [1.95, 10.05, 2.16], [5.56, 9.56, 6.18], [1.48, 9.65, 7.96], [0.69, 1.63, 1.96], [1.1, 7.65, 10.47], [0.21, 9.69, 5.23], [8.02, 8.12, 5.54], [2.6, 4.22, 1.46], [4.7, 10.24, 2.95], [4.57, 2.2, 5.3], [0.05, 7.02, 7.34], [1.73, 2.19, 7.48], [3.62, 7.32, 5.3], [5.87, 7.4, 3.49], [9.26, 5.96, 5.26], [3.95, 1.7, 0.02], [3.52, 4.56, 7.17], [7.04, 3.19, 8.33], [3.56, 7.66, 7.87], [5.44, 4.41, 2.54], [5.12, 3.96, 9.9], [7.01, 9.84, 1.15], [8.74, 5.49, 8.74], [8.72, 9.08, 8.18], [0.54, 4.23, 3.91], [7.51, 5.02, 0.43], [7.42, 0.86, 9.19], [9.53, 3.35, 6.54], [1.25, 1.46, 4.72], [7.24, 10.34, 3.85], [8.13, 4.77, 3.37], [2.99, 10.55, 5.72], [10.55, 5.57, 1.22], [1.23, 1.25, 10.08], [9.45, 1.37, 4.0], [5.66, 7.23, 0.71], [10.13, 0.72, 7.51], [3.27, 1.98, 2.61], [6.85, 2.31, 3.57], [9.88, 2.82, 9.31], [3.81, 9.2, 0.03], [4.68, 1.46, 8.0], [6.0, 5.3, 5.49], [0.49, 7.17, 4.01], [9.66, 10.41, 10.57], [8.52, 7.18, 2.81], [6.15, 8.97, 9.01], [9.1, 3.06, 1.3], [7.52, 1.23, 6.25], [5.78, 6.34, 8.27], [8.69, 7.88, 10.6], [2.85, 6.86, 2.11]], "Sn": [[4.7, 7.73, 9.61], [10.06, 7.9, 5.6], [0.32, 0.18, 3.39], [5.69, 1.95, 9.6], [2.43, 0.96, 1.01], [1.22, 0.41, 6.51], [8.63, 2.02, 7.79], [4.51, 6.14, 6.62], [7.81, 9.69, 9.96], [6.81, 4.92, 9.21], [1.79, 5.72, 0.51], [10.02, 5.64, 3.21], [7.32, 3.56, 1.98], [7.36, 6.44, 4.44]], "Zn": [[1.6, 7.8, 8.47], [3.51, 2.62, 6.88], [8.17, 9.17, 2.7], [5.6, 0.86, 6.45], [7.14, 9.05, 7.11], [10.32, 8.62, 0.76], [6.17, 0.74, 2.32], [2.36, 7.07, 3.96], [4.31, 3.26, 1.31], [3.42, 4.51, 9.1], [3.68, 9.05, 6.54], [4.78, 6.24, 2.21], [10.4, 2.82, 4.95], [2.43, 8.51, 1.15], [1.67, 3.19, 2.81], [9.51, 4.39, 10.56], [0.14, 10.41, 9.07], [5.19, 9.1, 1.44], [9.94, 1.55, 0.53], [3.57, 0.85, 4.14], [7.55, 6.87, 1.11], [5.51, 3.58, 4.42], [5.67, 9.18, 4.3], [9.68, 5.14, 7.03], [9.26, 7.34, 8.78]]}}, "density": {"method": "The volume that VASP's r²SCAN+rVV10 gave after the learned potential's quench.", "known_error": "It was 4% from the measured density (root mean square) in 45 oxide glasses and dense films.", "g_per_cm3": 5.8}, "thermal_conductivity": {"method": "Calculated by the harmonic theory of Allen and Feldman, in r²SCAN+rVV10 without spin, by our plane-wave PAW DFT code. That relaxed the cell's atoms again at its volume, to 0.003 eV/Å, and found its force constants by perturbation theory, at 500 eV and Γ. They were interpolated to 4×4×4 wavevectors, with the long-ranged forces of the Born charges. A mode's diffusivity sums its couplings to the others by the heat flux, and we gave that sum's delta function a Gaussian's standard deviation of 1.1 meV, which is four spacings of the lower half of the modes. The modes have Bose–Einstein statistics, and the structure is frozen at every temperature. Anharmonicity, the long free paths of sound waves, any electrons' heat and a film's interfaces are left out.", "known_error": "It usually reads low, and it failed its check on films. For about 55 bulk oxide glasses at room temperature, it gave a median 0.8 of the measured value, and 0.65 to 1.1 for eight in ten. About a quarter of those were measured as diffusivities, which we multiplied by our own heat capacities. For 19 oxide and nitride films the median was 0.8 too, but that range was 0.5 to 1.6, and it predicted the changes between one laboratory's films no better than assuming none. In–Zn and In–Ga–Zn oxides read 0.45 to 0.75, and no oxide of Hf or Zr could be checked. Other temperatures are nearly unchecked, and the cold values can be much lower still, as Si₃N₄'s was at 100 K.", "at_300_k_w_per_m_k": 0.783, "along_x_y_and_z_at_300_k_w_per_m_k": [0.774, 0.784, 0.79], "by_temperature_w_per_m_k": {"100 K": 0.452, "150 K": 0.588, "200 K": 0.679, "250 K": 0.74, "300 K": 0.783, "400 K": 0.834, "500 K": 0.862, "600 K": 0.878}}, "dielectric_response": {"method": "Perturbation theory in r²SCAN+rVV10 by our DFT code, on a shifted 2×2×2 mesh, with the ions' part from the harmonic modes at Γ. One soft mode can dominate that part in a cell.", "known_error": "These weren't themselves checked against measurements. In 356 oxide cells both constants were a median 2% above those of a method in VASP, whose static constant erred by about 25% against measured oxides. That one was 1.6 to 1.8 times too high for five of nine films with much La or Zr, and only 0.4 to 0.6 of the four highest measured constants, those of Nb₂O₅, SrTa₂O₆, LaLuO₃ and a bismuth borate.", "electronic_dielectric_constant": 4.12, "static_dielectric_constant": 11.7, "mean_born_charges_e": {"Al": 2.77, "O": -2.03, "Sn": 3.95, "Zn": 2.12}}, "run_times": ["r²SCAN+rVV10 relaxation, perturbation theory with a field and Allen–Feldman sums in our DFT code (97 atoms): 579 s on 16 vCPUs (AMD EPYC)."]}